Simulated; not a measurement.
{"formula": "K3Mn2F7", "space_group": "I4/mmm", "property": "Bader charges", "method": {"name": "r²SCAN+U (U = 1.7 eV on Mn), with Bader's analysis of the density", "program": "our DFT code", "known_error": "In our tests on over 100 crystals, our DFT code's and VASP's mean charges of an element differed by 0.01 e in the median, and by about 0.3 e at most, in perchlorates, where our DFT code's match a calculation with all the electrons."}, "notes": ["A Bader charge is not an oxidation state: in a salt it's usually smaller, and in an alloy it also counts how the atoms share the space.", "Our own script averages the atoms' charges, and gives any maximum of the density on a bond between two like atoms of a non-metal or metalloid to those atoms.", "The remaining notes are on the crystal's structure and ground state.", "In our tests on five chlorides and bromides, the gap in r²SCAN with a U was up to 1.5 eV too narrow. We have tested no fluoride, whose gap may be several eV too narrow.", "r²SCAN+U can choose the wrong magnetic order, or give one to a crystal that really has none."], "values": {"mean_charges_e": {"K": 0.9, "Mn": 1.63, "F": -0.85}, "mean_basin_volumes_Å3": {"K": 19.5, "Mn": 9.5, "F": 15.7}}, "structure": {"cell": {"a": 4.189, "c": 21.516}, "sites": [["K", "2a", 0, 0, 0], ["K", "4e", 0, 0, 0.1849], ["Mn", "4e", 0, 0, 0.4017], ["F", "2b", 0, 0, 0.5], ["F", "4e", 0, 0, 0.3046], ["F", "8g", 0, 0.5, 0.0962]], "relaxed_in": "r²SCAN+U (U = 1.7 eV on Mn)", "starting_structure": "a calculated one from the Materials Project"}, "ground_state": {"method": "r²SCAN+U", "program": "our DFT code", "energy_above_hull_meV_per_atom": 0, "magnetic_order": "antiferromagnetic"}, "run_times": {"this_property": ["Our DFT code, r²SCAN+U single point with Bader charges (24 atoms, 100 k-points, spin-polarised): 36 s on 16 vCPUs (AMD EPYC)."]}}